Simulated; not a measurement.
{"formula": "KGeTe3", "space_group": "P-1", "property": "band gap under pressure", "method": {"name": "r²SCAN+rVV10, from cells of slightly less and more volume with the shape and atoms relaxed, at 0 K", "program": "dft", "known_error": "In our tests of r²SCAN on nine mostly stiff crystals without moments, the gap's dE/d ln V was on average 1.0 eV from the measured one and its dE/dP 7 meV per GPa, though a soft crystal's error per GPa can be many times that."}, "notes": ["The slopes leave out spin–orbit coupling, which can change them.", "The remaining notes are on the crystal's structure and ground state.", "Without spin–orbit coupling, a narrow gap in r²SCAN+rVV10 of a compound of Sb, Te, Hg or Tl can be too wide as well as too narrow."], "caution": "Some of these results are doubtful; see the notes after them.", "values": {"gap_slope_with_pressure_meV_per_GPa": -85.5, "gap_slope_with_log_volume_eV": 1.45, "least_direct_gap_slope_with_log_volume_eV": 0.36, "hydrostatic_bulk_modulus_GPa": 17.0}, "structure": {"cell": {"a": 7.278, "b": 7.63, "c": 7.971, "alpha": 106.05, "beta": 114.54, "gamma": 103.55}, "sites": [["K", "2i", 0.2279, 0.2143, 0.3186], ["Ge", "2i", 0.1438, 0.4378, 0.8795], ["Te", "2i", 0.2251, 0.6217, 0.671], ["Te", "2i", 0.2784, 0.7152, 0.2369], ["Te", "2i", 0.2835, 0.162, 0.8743]], "relaxed_in": "r²SCAN+rVV10", "starting_structure": "a calculated one from the Alexandria database"}, "ground_state": {"method": "r²SCAN+rVV10", "program": "dft", "energy_above_hull_meV_per_atom": 15, "band_gap_eV": 0.88, "band_gap_with_spin_orbit_eV": 0.85, "magnetic_order": "none"}, "notes_on_the_results": {"notes": ["With 2% less and more volume (steps of 0.02 in ln V), and the shape and atoms relaxed, the pressure changes by +0.36 and −0.32 GPa, which is a bulk modulus of 17.0 GPa. Each 1% of volume changes a by 0.23%, b by 0.41% and c by 0.20%, and the angles too.", "The r²SCAN+rVV10 gap changes by −28 meV when squeezed and by +30 meV when stretched, so dE/d ln V is 1.45 eV and dE/dP is −85.5 meV per GPa.", "The least direct gap changes by −6 meV when squeezed and by +8 meV when stretched, so its dE/d ln V is 0.36 eV and its dE/dP is −21.4 meV per GPa.", "A slope of under 1 eV in the volume is within the method's error, so even its sign is unsure."]}, "run_times": {"this_property": ["r²SCAN+rVV10 relaxation in a fixed cell, 11 runs (10 atoms, 5×5×5 k-mesh): from 29 s (4 steps) to 54 s (6 steps) on 16 vCPUs (Intel Xeon), summing to 6.7 min.", "r²SCAN+rVV10 single point with band energies, 3 runs (10 atoms, 80 k-points, bands at 39 k-points): 12 to 17 s each on 16 vCPUs (Intel Xeon), summing to 41 s.", "Together these used 2.0 vCPU-hours."]}}